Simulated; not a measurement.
{"series": "Guests put into the same voids of amorphous TaN, in which only the guest changes", "guest": "Si", "host": "amorphous TaN", "what": "One extra Si atom, put in turn into each cell's roomiest void and the roomiest that lies 4.5 Å or more from that, and the lowest way that was found out of the place in which it comes to rest. That can be the site of a host atom, which it has pushed away. These are single hops, often uphill or with neighbours moving too, and not a path across the film.", "method": "Plane-wave PAW DFT in our DFT code, in neutral cells at the host's own lattice, with a Gaussian smearing of 0.1 eV and no vibrational terms. r²SCAN relaxed the atoms to about 0.025 eV/Å, and ran climbing-image elastic bands to 0.06, at the one k-point (¼, ¼, ¼) and without the program's default test that a top has only one unstable direction. Its energies are single points with a search for lower electronic states, on a shifted 2×2×2 mesh, with a smooth cutoff centred on 510 eV, and are extrapolated to no smearing. PBEsol and RPBE have the same structures, scaled to the host's volume in that functional, with no relaxation or search of their own, so a very low barrier can come out negative. They start from r²SCAN's state, or for a foreign guest from V to Ni afresh, with a moment on it.", "search": "The learned potential PET-MAD-S 1.6 let the guest fall, up to six times, to any lower state that it found within 2 Å or behind a barrier under 0.3 eV. It then pulled it in up to 16 directions until it rested in a well 2 Å or more away, and relaxed up to six of those paths. r²SCAN ran up to four of the lowest. From r²SCAN's start, another learned potential then made bands to up to 32 points around the guest, and r²SCAN ran up to three of the lowest. Where r²SCAN met a lower start, both searches proposed again from there, for up to six rounds in all. r²SCAN's lowest band from the last start that moves the guest 1.8 Å or more is given, with any that ends in a well preferred. In 1 of the voids a like guest's result pointed to a much lower path or site, so its path, or its whole structure with this guest in its place, was tried too, with more rounds from any lower start. ", "definitions": "The solution energy is the cell's with the guest, less the host's and that of an atom of the guest's element. Where the host relaxed to a lower state once the guest was taken out, that state is the reference (host_settled_by_eV). The barrier is the path's top over its start, and the top over the element is the sum of those two. Any settling of the glass along the path counts in its top and end. Where the guest's resting place includes the chief moves of a still lower state, which the same cell reached once a guest was taken out in another run, that one is the reference (host_settled_in_another_run_by_eV). An element's reference is its crystal, relaxed in each functional: diamond-type Si. A rate is (kT/h) exp(−barrier/kT), with that prefactor assumed, for a guest that is already at the start. It ignores the hop back, and so is no rate of diffusion. Neighbours lie within 0.45 Å of the sum of the two covalent radii. Charges and volumes are Bader's, and are null where the program warned of unstable basins at or beside the guest, and for Be, whose charges proved erratic. Moments are Hirshfeld's, and in a host that is otherwise no magnet a small one on the cell alone may be an artefact. atoms_near lists those within 3.6 Å of the guest, by their x, y and z from it in Å. band is at the one k-point, and gives each image's distance of the guest from its start in Å, and its energy in eV. Of the other bands, an unfinished one was usually stopped as too high, so its top is no saddle, and one to no well ends under 0.05 eV below its top. band's_warnings are the program's own codes. estimated_change_at_a_relaxed_volume_eV comes from the pressures and the bulk modulus, and isn't included in any value.", "lab_check": "This missed its check. It rests on three loose measurements of Cu's activation energy, with a mark of 25% on average. The last probably includes the energy of solution, and our mean top over the element is 58% under it. We found no value that we could use for amorphous Ta–N, Ta–Si–N, Ti–Si–N, W–N or a carbide. In 32 scored cases in metallic glasses the same barrier was on average 53% off, and too low in all. So these single hops' barriers and rates shouldn't be taken for those of long-range diffusion. No solution energy was checked.", "known_errors": "Sites differ, so in nitrides and carbides a case's mean solution energy has a standard error of about 0.24 eV (34% of its typical size), and its mean barrier one of 0.23 eV (18%). In other hosts those are 0.16 eV (26%) and 0.18 eV (16%). A missed path leaves a barrier too high, and a missed site leaves a solution energy too high and usually its barrier too low. A settling of the glass that no run exposed counts as binding, and leaves a solution energy too low. The later rounds of the search lowered the first round's top by over 0.1 eV in 161 of 791 voids. In 5% of hops the motion across the top is chiefly the host's, so the barrier of the guest's own step may differ. In 15 cases, a search twice as hard from another seed moved 90 solution energies by a mean of 0.24 eV (31% of their mean size): 22 down and 14 up by over 0.1 eV, and at worst by 2.0. It moved 88 barriers by a mean of 0.29 eV (22% of their mean size): 22 down and 24 up by over 0.1 eV, and at worst by 2.5. It moved those 15 cases' mean barriers by a mean of 0.16 eV (12% of their mean size). Going from the one k-point to the mesh moved 1309 barriers of voids and vacancies by a mean of 0.05 eV (5% of their mean size), and a 3×3×3 mesh then moved 16 voids' barriers by a mean of 0.02 eV (1% of their mean size). VASP's r²SCAN, on the same structures, differed from 23 barriers by a mean of 0.005 eV (0.5% of their mean size). The test of a top's order left 13 voids' barriers unchanged, 12 of them in metallic glasses. Three more, in trial cells of nitrides, gave no comparison, as the repeat found a lower start. No larger cell was tried.", "the_host": {"cells": "3 periodic cells with no surface, chosen from four or five for a low energy and no strong Bragg peak, though so small a cell can be partly ordered or demixed. Learned potentials quenched them from the melt (NEP89, under 1 GPa, at about 600 K/ps; PET-MAD-S 1.6 at about 300 K/ps), with springs to keep hot anions from pairing. The learned PET-MAD-S 1.6 annealed each briefly and kept whichever of 430 or more local disturbances, swaps of unlike atoms among them, lowered it, and r²SCAN relaxed it to about zero stress. Such a glass can still settle further, and a deposited film can be more porous, less pure or crystalline.", "atoms_in_a_cell": {"N": 56, "Ta": 56}, "in_r²SCAN_without_spin": {"density_g_cm3": 13.41, "one_cell's_rough_bulk_modulus_GPa": 250, "states_at_the_Fermi_level_per_eV_and_atom": 0.26, "mean_Bader_charges_e": {"N": -1.7, "Ta": 1.7}}}, "over_the_voids": {"solution_energy_eV": {"count": 6, "mean": {"r²SCAN": 0.59, "PBEsol": 0.25, "RPBE": 0.64}, "r²SCAN's_range": [0.18, 1.03], "r²SCAN's_standard_error": 0.14, "methods'_agreement_beyond_0.05_eV": {"on_each_member's_sign": {"agree": 4, "disagree": 1, "too_close_to_tell": 1}, "on_each_pair's_order": {"agree": 10, "disagree": 4, "too_close_to_tell": 1}}}, "barrier_eV": {"count": 6, "mean": {"r²SCAN": 1.97, "PBEsol": 1.88, "RPBE": 1.85}, "r²SCAN's_range": [1.14], "r²SCAN's_standard_error": 0.35, "methods'_agreement_beyond_0.05_eV": {"on_each_member's_sign": {"agree": 6, "disagree": 0}, "on_each_pair's_order": {"agree": 12, "disagree": 2, "too_close_to_tell": 1}}}, "top_over_the_element_eV": {"count": 6, "mean": {"r²SCAN": 2.56, "PBEsol": 2.13, "RPBE": 2.5}, "r²SCAN's_range": [2.11], "r²SCAN's_standard_error": 0.26, "methods'_agreement_beyond_0.05_eV": {"on_each_member's_sign": {"agree": 6, "disagree": 0}, "on_each_pair's_order": {"agree": 14, "disagree": 0, "too_close_to_tell": 1}}}}, "voids": [{"cell": 1, "solution_energy_eV": {"PBEsol": 0.38, "RPBE": 0.76}, "barrier_eV": {"r²SCAN": 1.24, "PBEsol": 1.08, "RPBE": 1.19}, "top_over_the_element_eV": {"r²SCAN": 2.11, "PBEsol": 1.47, "RPBE": 1.95}, "end_over_start_eV": {"r²SCAN": 0.61, "PBEsol": 0.81, "RPBE": 0.75}, "log10_of_the_hop's_rate_per_s": {"100 °C": {"r²SCAN": -3.8, "PBEsol": -1.7, "RPBE": -3.2, "spread": 2.1}, "400 °C": {"r²SCAN": 3.9, "PBEsol": 5.0, "RPBE": 4.2, "spread": 1.1}}, "host_settled_by_eV": {"r²SCAN": 0.24}, "in_r²SCAN": {"start's_distance_from_the_void_Å": 0.4, "at_the_start": {"neighbours": {"Ta": {"count": 8, "shortest_Å": 2.49, "mean_Å": 2.82}}, "charge_e": -0.65, "volume_Å³": 17.6, "moment_μB": 0.0}, "host_atoms_displaced_over_1_Å_at_the_start": {}, "rise_in_the_cell's_pressure_on_insertion_GPa": 1.17, "estimated_change_at_a_relaxed_volume_eV": {"solution_energy": -0.03, "barrier": 0.01}, "at_the_top": {"neighbours": {"N": {"count": 1, "shortest_Å": 1.88, "mean_Å": 1.88}, "Ta": {"count": 8, "shortest_Å": 2.59, "mean_Å": 2.84}}, "charge_e": 0.03, "volume_Å³": 15.4, "moment_μB": 0.0, "atoms_near": "N 0.89 -1.63 -0.28; Ta -0.38 -1.48 -2.09; Ta 2.08 0.31 -1.61; Ta -2.30 -0.82 1.21; N -1.77 -2.00 -0.55; N 1.54 0.88 2.10; Ta 2.37 -0.81 1.12; Ta 0.07 -0.44 2.79; N -1.52 0.93 2.30; Ta 0.20 2.39 1.70; N -1.37 2.68 0.25; Ta -0.36 -2.95 0.85; Ta -0.12 2.88 -1.39; N -3.20 0.65 -0.04; N 1.42 2.96 -0.03; N 0.58 -0.15 -3.38; N 1.19 -2.26 2.40"}, "moving_most_across_the_top": "N, 1.9 Å from the guest", "at_the_end": {"neighbours": {"N": {"count": 1, "shortest_Å": 1.8, "mean_Å": 1.8}, "Ta": {"count": 7, "shortest_Å": 2.56, "mean_Å": 2.78}}, "charge_e": 0.01, "volume_Å³": 15.9, "moment_μB": 0.0}, "jump_Å": 2.2, "neighbours_left_behind": 5, "other_atoms_that_moved_over_1_Å": ["N 1.3"], "band": [[0.0, 0.0], [0.4, 0.32], [1.0, 0.95], [1.2, 1.16], [1.4, 0.96], [1.7, 0.71], [2.0, 0.62], [2.2, 0.53]], "other_bands'_tops_eV": ["1.44 (unfinished)", "1.44 (unfinished)", "1.81 (unfinished)", "3.17 (unfinished)"], "moved_with_spin": false, "rise_in_the_cell's_pressure_from_start_to_top_GPa": -0.25}}, {"cell": 1, "solution_energy_eV": {"r²SCAN": 0.44, "PBEsol": -0.05, "RPBE": 0.7}, "barrier_eV": {"PBEsol": 3.32, "RPBE": 3.08}, "top_over_the_element_eV": {"PBEsol": 3.27, "RPBE": 3.79}, "end_over_start_eV": {"PBEsol": 3.18, "RPBE": 2.96}, "log10_of_the_hop's_rate_per_s": {"100 °C": {"r²SCAN": -32.1, "PBEsol": -31.9, "RPBE": -28.8, "spread": 3.3}, "400 °C": {"r²SCAN": -11.8, "PBEsol": -11.7, "RPBE": -9.9, "spread": 1.9}}, "host_settled_in_another_run_by_eV": {"r²SCAN": 0.46}, "in_r²SCAN": {"start's_distance_from_the_void_Å": 0.6, "at_the_start": {"neighbours": {"N": {"count": 1, "shortest_Å": 1.89, "mean_Å": 1.89}, "Ta": {"count": 6, "shortest_Å": 2.54, "mean_Å": 2.86}}, "charge_e": -0.09, "volume_Å³": 17.9, "moment_μB": 0.0}, "host_atoms_displaced_over_1_Å_at_the_start": {"N": 5}, "rise_in_the_cell's_pressure_on_insertion_GPa": -0.52, "estimated_change_at_a_relaxed_volume_eV": {"solution_energy": 0.02, "barrier": -0.09}, "at_the_top": {"neighbours": {"N": {"count": 3, "shortest_Å": 1.76, "mean_Å": 1.94}, "Ta": {"count": 6, "shortest_Å": 2.46, "mean_Å": 2.78}}, "charge_e": 1.36, "volume_Å³": 9.7, "moment_μB": 0.0}, "moving_most_across_the_top": "the guest", "at_the_end": {"neighbours": {"N": {"count": 3, "shortest_Å": 1.81, "mean_Å": 1.91}, "Ta": {"count": 6, "shortest_Å": 2.44, "mean_Å": 2.77}}, "charge_e": 1.24, "volume_Å³": 9.9, "moment_μB": 0.0}, "jump_Å": 3.8, "neighbours_left_behind": 6, "other_atoms_that_moved_over_1_Å": [], "band": [[0.0, 0.0], [0.2, 0.14], [0.7, 0.41], [1.5, 0.94], [2.3, 2.65], [3.2, 2.84], [3.6, 3.3], [3.8, 3.2]], "other_bands'_tops_eV": ["3.41", "3.51 (unfinished)", "4.34 (unfinished)", "4.79 (unfinished)"], "moved_with_spin": false, "rise_in_the_cell's_pressure_from_start_to_top_GPa": 1.64}}, {"cell": 2, "doubts": ["Some of these results are doubtful; see the notes after them."], "solution_energy_eV": {"r²SCAN": 0.27, "PBEsol": -0.09, "RPBE": 0.32}, "end_over_start_eV": {"r²SCAN": 1.4, "PBEsol": 1.2, "RPBE": 1.31}, "log10_of_the_hop's_rate_per_s": {"100 °C": {"r²SCAN": -14.4, "PBEsol": -13.0, "RPBE": -13.9, "spread": 1.4}, "400 °C": {"r²SCAN": -2.0, "PBEsol": -1.2, "RPBE": -1.7, "spread": 0.8}}, "host_settled_by_eV": {"r²SCAN": 0.56}, "in_r²SCAN": {"start's_distance_from_the_void_Å": 3.3, "at_the_start": {"neighbours": {"N": {"count": 2, "shortest_Å": 2.14, "mean_Å": 2.15}, "Ta": {"count": 7, "shortest_Å": 2.51, "mean_Å": 2.69}}, "charge_e": -0.21, "volume_Å³": 15.8, "moment_μB": 0.0}, "host_atoms_displaced_over_1_Å_at_the_start": {"N": 2}, "rise_in_the_cell's_pressure_on_insertion_GPa": 1.25, "estimated_change_at_a_relaxed_volume_eV": {"solution_energy": -0.06, "barrier": -0.01}, "at_the_top": {"neighbours": {"N": {"count": 1, "shortest_Å": 2.15, "mean_Å": 2.15}, "Ta": {"count": 4, "shortest_Å": 2.52, "mean_Å": 2.73}}, "charge_e": 0.15, "volume_Å³": 16.8, "moment_μB": 0.0, "atoms_near": "N 0.59 -2.05 0.26; N -1.69 1.51 0.16; Ta -1.62 0.53 1.85; Ta -1.13 -1.86 -1.28; N 2.43 0.18 0.72; Ta 1.51 2.04 0.62; N -2.17 -0.23 -2.06; N 0.58 -1.66 -2.51; Ta 2.40 -1.81 1.23; N 2.16 1.99 -1.45; N -0.91 -1.24 2.94; Ta -2.19 1.90 -1.70; N 0.21 2.82 1.93; Ta -0.52 -0.09 -3.50; Ta -2.38 -2.19 1.51"}, "moving_most_across_the_top": "the guest", "at_the_end": {"neighbours": {"N": {"count": 1, "shortest_Å": 1.85, "mean_Å": 1.85}, "Ta": {"count": 6, "shortest_Å": 2.53, "mean_Å": 2.77}}, "charge_e": 0.09, "volume_Å³": 16.6, "moment_μB": 0.0}, "jump_Å": 3.06, "neighbours_left_behind": 8, "other_atoms_that_moved_over_1_Å": ["N 1.2", "N 1.0"], "band": [[0.0, 0.0], [0.7, 0.75], [1.2, 1.48], [1.8, 1.64], [1.8, 1.82], [1.8, 1.81], [1.9, 1.98], [2.0, 1.99], [2.3, 2.15], [3.0, 1.51], [3.1, 1.57]], "band's_warnings": ["neb_end_point"], "other_bands'_tops_eV": ["2.40 (unfinished)", "2.45 (unfinished)", "3.17 (unfinished)", "3.51 (unfinished)"], "moved_with_spin": false, "rise_in_the_cell's_pressure_from_start_to_top_GPa": 0.1}, "notes_on_the_results": {"doubts": ["The host settled by 0.6 eV around this guest, so its cell is no longer quite the one that other guests met."]}}, {"cell": 2, "solution_energy_eV": {"r²SCAN": 1.03, "PBEsol": 0.56, "RPBE": 1.05}, "barrier_eV": {"r²SCAN": 1.14, "PBEsol": 1.11, "RPBE": 1.12}, "top_over_the_element_eV": {"r²SCAN": 2.17, "PBEsol": 1.66, "RPBE": 2.18}, "end_over_start_eV": {"r²SCAN": -0.56, "PBEsol": -0.42, "RPBE": -0.34}, "log10_of_the_hop's_rate_per_s": {"100 °C": {"r²SCAN": -2.5, "PBEsol": -2.0, "RPBE": -2.3, "spread": 0.5}, "400 °C": {"r²SCAN": 4.6, "PBEsol": 4.9, "RPBE": 4.7, "spread": 0.3}}, "in_r²SCAN": {"start's_distance_from_the_void_Å": 0.7, "at_the_start": {"neighbours": {"N": {"count": 2, "shortest_Å": 1.83, "mean_Å": 1.83}, "Ta": {"count": 7, "shortest_Å": 2.57, "mean_Å": 2.82}}, "charge_e": 0.93, "volume_Å³": 12.0, "moment_μB": 0.0}, "host_atoms_displaced_over_1_Å_at_the_start": {}, "rise_in_the_cell's_pressure_on_insertion_GPa": 1.14, "estimated_change_at_a_relaxed_volume_eV": {"solution_energy": -0.03, "barrier": 0.0}, "at_the_top": {"neighbours": {"N": {"count": 2, "shortest_Å": 1.78, "mean_Å": 1.83}, "Ta": {"count": 4, "shortest_Å": 2.59, "mean_Å": 2.71}}, "charge_e": 0.97, "volume_Å³": 13.4, "moment_μB": 0.0}, "moving_most_across_the_top": "Ta, 2.7 Å from the guest", "at_the_end": {"neighbours": {"N": {"count": 3, "shortest_Å": 1.73, "mean_Å": 1.78}, "Ta": {"count": 5, "shortest_Å": 2.72, "mean_Å": 2.9}}, "charge_e": 2.18, "volume_Å³": 8.2, "moment_μB": 0.0}, "jump_Å": 2.68, "neighbours_left_behind": 8, "other_atoms_that_moved_over_1_Å": ["Ta 1.5"], "band": [[0.0, 0.0], [0.5, 0.41], [0.9, 0.5], [1.0, 1.19], [1.1, 0.83], [1.1, 0.51], [1.4, 0.67], [2.0, 0.69], [2.5, -0.14], [2.7, -0.49]], "other_bands'_tops_eV": ["1.77", "1.45 (unfinished)", "1.68 (unfinished)"], "moved_with_spin": false, "rise_in_the_cell's_pressure_from_start_to_top_GPa": -0.1}}, {"cell": 3, "solution_energy_eV": {"r²SCAN": 0.74, "PBEsol": 0.62, "RPBE": 0.95}, "barrier_eV": {"r²SCAN": 1.48, "PBEsol": 1.0, "RPBE": 1.28}, "top_over_the_element_eV": {"r²SCAN": 2.21, "PBEsol": 1.62, "RPBE": 2.23}, "end_over_start_eV": {"r²SCAN": 1.2, "PBEsol": 0.78, "RPBE": 1.0}, "log10_of_the_hop's_rate_per_s": {"100 °C": {"r²SCAN": -7.1, "PBEsol": -0.6, "RPBE": -4.4, "spread": 6.5}, "400 °C": {"r²SCAN": 2.1, "PBEsol": 5.7, "RPBE": 3.6, "spread": 3.6}}, "in_r²SCAN": {"start's_distance_from_the_void_Å": 1.5, "at_the_start": {"neighbours": {"N": {"count": 3, "shortest_Å": 1.68, "mean_Å": 1.75}, "Ta": {"count": 6, "shortest_Å": 2.57, "mean_Å": 2.81}}, "charge_e": 1.95, "volume_Å³": 7.2, "moment_μB": 0.0}, "host_atoms_displaced_over_1_Å_at_the_start": {"N": 1}, "rise_in_the_cell's_pressure_on_insertion_GPa": 1.66, "estimated_change_at_a_relaxed_volume_eV": {"solution_energy": -0.05, "barrier": 0.02}, "at_the_top": {"neighbours": {"N": {"count": 4, "shortest_Å": 1.68, "mean_Å": 1.86}, "Ta": {"count": 6, "shortest_Å": 2.77, "mean_Å": 2.94}}, "charge_e": 2.98, "volume_Å³": 3.9, "moment_μB": 0.0}, "moving_most_across_the_top": "the guest", "at_the_end": {"neighbours": {"N": {"count": 4, "shortest_Å": 1.7, "mean_Å": 1.76}, "Ta": {"count": 6, "shortest_Å": 2.7, "mean_Å": 2.91}}, "charge_e": 3.05, "volume_Å³": 3.7, "moment_μB": 0.0}, "jump_Å": 2.3, "neighbours_left_behind": 6, "other_atoms_that_moved_over_1_Å": [], "band": [[0.0, 0.0], [0.2, 0.22], [0.8, 0.62], [1.1, 0.43], [1.1, 0.56], [1.3, 0.93], [1.6, 0.79], [1.6, 0.72], [2.0, 1.41], [2.3, 1.12]], "other_bands'_tops_eV": ["1.41", "1.78 (unfinished)", "2.10 (unfinished)", "2.29 (unfinished)", "2.48 (unfinished)", "2.52 (unfinished)"], "moved_with_spin": false, "rise_in_the_cell's_pressure_from_start_to_top_GPa": -0.45}}, {"cell": 3, "took_the_site_of_a_host_atom": "N", "doubts": ["Some of these results are doubtful; see the notes after them."], "solution_energy_eV": {"r²SCAN": 0.18, "PBEsol": 0.05, "RPBE": 0.06}, "barrier_eV": {"r²SCAN": 2.63, "PBEsol": 2.87, "RPBE": 2.47}, "top_over_the_element_eV": {"r²SCAN": 2.82, "PBEsol": 2.92, "RPBE": 2.53}, "end_over_start_eV": {"r²SCAN": 0.19, "PBEsol": 0.06, "RPBE": 0.2}, "log10_of_the_hop's_rate_per_s": {"100 °C": {"r²SCAN": -22.7, "PBEsol": -25.8, "RPBE": -20.4, "spread": 5.4}, "400 °C": {"r²SCAN": -6.6, "PBEsol": -8.3, "RPBE": -5.3, "spread": 3.0}}, "host_settled_in_another_run_by_eV": {"r²SCAN": 0.38}, "in_r²SCAN": {"start's_distance_from_the_void_Å": 1.1, "at_the_start": {"neighbours": {"N": {"count": 1, "shortest_Å": 1.85, "mean_Å": 1.85}, "Ta": {"count": 8, "shortest_Å": 2.54, "mean_Å": 2.77}}, "charge_e": -0.22, "volume_Å³": 15.2, "moment_μB": 0.0}, "host_atoms_displaced_over_1_Å_at_the_start": {"N": 4, "Ta": 1}, "rise_in_the_cell's_pressure_on_insertion_GPa": 3.66, "estimated_change_at_a_relaxed_volume_eV": {"solution_energy": -0.27, "barrier": -0.34}, "at_the_top": {"neighbours": {"N": {"count": 2, "shortest_Å": 1.71, "mean_Å": 1.97}, "Ta": {"count": 5, "shortest_Å": 2.37, "mean_Å": 2.46}}, "charge_e": 0.3, "volume_Å³": 12.7, "moment_μB": 0.0, "atoms_near": "N 1.70 -0.24 -0.06; N 0.23 -0.04 -2.21; Ta -1.56 1.77 0.19; Ta 0.15 -1.94 -1.42; Ta 1.14 0.01 2.19; Ta -2.11 -1.09 0.82; Ta 1.58 1.88 -0.65; N -3.01 0.10 -0.77; N -1.45 -2.73 -0.48; Ta -0.53 1.52 -2.99; Ta 0.57 2.88 1.73; N 1.54 -3.12 -0.69"}, "moving_most_across_the_top": "the guest", "at_the_end": {"neighbours": {"N": {"count": 1, "shortest_Å": 1.8, "mean_Å": 1.8}, "Ta": {"count": 8, "shortest_Å": 2.44, "mean_Å": 2.7}}, "charge_e": -0.2, "volume_Å³": 13.8, "moment_μB": 0.0}, "jump_Å": 3.67, "neighbours_left_behind": 6, "other_atoms_that_moved_over_1_Å": ["N 1.5"], "band": [[0.0, 0.0], [1.0, 1.43], [2.1, 2.55], [2.5, 2.59], [2.7, 2.67], [3.1, 2.12], [3.2, 1.72], [3.4, 1.58], [3.6, 1.0], [3.7, 0.79], [3.7, 0.12]], "moved_with_spin": false, "rise_in_the_cell's_pressure_from_start_to_top_GPa": 2.0}, "notes_on_the_results": {"doubts": ["The guest was still finding lower places when its search ended, so fewer ways out of the last were tried."]}}], "run_times": ["a search for paths on the learned potential PET-MAD-S 1.6 (113 atoms): 3,180 s on 16 vCPUs (AMD EPYC).", "r²SCAN relaxations and elastic bands in our DFT code, for a guest in a void, 6 runs (113 atoms): 1,204 to 3,443 s each on 16 vCPUs (AMD EPYC).", "searches for saddles and their ends with a learned potential, and not DFT, 11 runs (113 atoms): 41 to 163 s each on one shared H100.", "r²SCAN relaxations and elastic bands in our DFT code, for a guest in a void, 14 runs (113 atoms): 20 to 173 s each on one H200.", "searches for lower electronic states, and single points in r²SCAN, PBEsol and RPBE, in our DFT code, 9 runs (112 to 113 atoms): 39 to 113 s each on one H200.", "r²SCAN relaxations and elastic bands in our DFT code, for a guest in a void, 3 runs (113 atoms): 21 to 62 s each on one H100.", "a search for paths on the learned potential PET-MAD-S 1.6, 5 runs (113 atoms): 821 to 3,534 s each on 4 vCPUs (AMD EPYC, Intel Xeon).", "searches for lower electronic states, and single points in r²SCAN, PBEsol and RPBE, in our DFT code, 3 runs (112 to 113 atoms): 44 to 114 s each on one H100.", "r²SCAN relaxation of an element's crystal in our DFT code (2 atoms): 6 s on 8 vCPUs (AMD EPYC).", "PBEsol relaxation of an element's crystal in our DFT code (2 atoms): 5 s on 8 vCPUs (AMD EPYC).", "RPBE relaxation of an element's crystal in our DFT code (2 atoms): 6 s on 8 vCPUs (AMD EPYC)."]}